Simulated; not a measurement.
{"material": "amorphous Si₃N₄", "defect": "Ca in place of Si", "method": "These results are calculated by density functional theory, in the hybrid HSE06 unless a key names another functional. The film is modelled by 6 periodic cells, with no surface, which were chosen from 32 for a low energy, a wide gap and few dangling bonds. First learned NEP potentials quenched them from the melt at about 20 K/ps and a chosen density, with springs against gas molecules, and the learned PET-MAD-S 1.6 annealed those. r²SCAN then aged each by keeping whichever of over 100 local disturbances lowered it, and r²SCAN+rVV10 relaxed it to zero stress. Plain r²SCAN then relaxed its atoms once more. Each site is a random Si atom of a cell. The film only relaxes about the defect, and isn't melted or annealed with it, so an impurity that was there during growth may be bonded otherwise. Our plane-wave PAW DFT code relaxed each charge at fixed volume and spin, first in r²SCAN (500 eV) from distorted starts and from the neighbouring charges' structures, and then in HSE06 (450 eV) from the best of those, at Γ. Spin–orbit coupling and zero-point motion are left out. Charged cells have Kumagai and Oba's correction, and vertical levels that of Gake et al., both in our own code, with the film's dielectric constants from perturbation theory in r²SCAN, at Γ in one to three of its cells.", "known_error": "In our tests, mostly on vacancies, H and main-group guests in oxides and nitrides, a site's thermodynamic level in HSE06 moved by 0.05 eV in VASP at the same structures (root mean square), by 0.2 in a cell four times as large, and by 0.2 with 60% more starts, which moved a mean of six sites by 0.1. Most hardly moved, and a few by 1 eV or more. Those starts moved HSE06's vertical levels by 0.4 eV, and formation energies in both HSE06 and r²SCAN by 0.2, apart from two sites in Si₃N₄. Where we compared them, HSE06's gaps of such cells lay from about 1.5 eV under measured ones (SiO₂ and AlN) to about 1 over (Nb₂O₅), so whether a level near an edge is in a real film's gap isn't settled.", "check_against_measurements": "We found no measured level of an identified defect in an amorphous nitride. In HSE06, eleven vertical levels in amorphous oxides were 0.9 eV from measured absorption, photoemission and detrapping energies (root mean square), which misses our bar of 0.6, though an absorption also has the attraction that these leave out. The error in a change was 1.2 eV, against 2.1 for predicting none. HSE06's thermodynamic levels in two silicate glasses failed against redox potentials in melts: under 80% of pairs were in order, and changes were worse than predicting none. A melt compensates each charge and these cells don't, and the errors follow the defect's charge, by about 1 eV for each unit.", "definitions": "A level is the Fermi level at which two relaxed charges are equal in energy, whatever barrier lies between them. A vertical level keeps the atoms of its first charge, and has no attraction between electron and hole. Each method's edges are its own highest filled and lowest empty levels of the same cell with nothing added. They can be tail states, and they and the film's own traps can lie on the miscoordinated atoms that a fast quench leaves. U is the level at which a charge gains an electron less that at which it loses one. It is given only at sites where every carrier is on or beside the defect, and the spin on the Ca changes in both steps with no bond between anions made or broken, so its mean needn't be the difference of the mean levels. A carrier counts as spread if under about half of it lies in a sphere of 15 atoms' volume. So small a cell can't hold a shallow, hydrogen-like state. A state with no unpaired electron is spin-restricted. Each method has its own state of each charge, which is the lowest that it found, except that one with a spread carrier has to be 0.7 eV lower to count, and one with a carrier trapped elsewhere 0.5 eV. Charges that weren't tried can be lower, as the film itself can trap further carriers. A bond is any contact within 0.45 Å of the covalent radii's sum that no third atom bridges at over 80°. Formation energies have the Fermi level at the method's own valence edge, and exchange atoms with fcc Ca and Si. They leave out what the glass itself gained, where undoing the defect shows a gain. If the Ca held all the change, its formal valence would be the charge plus 4. An atom's spin or share is that in its Voronoi cell.", "charges_tried": ["0", "−1", "−2"], "site": "3 of 6", "place_angstrom": [3.63, 7.11, 6.8], "bonds_of_the_Si_that_was_there_in_r2scan": "N at 1.73, N at 1.74, N at 1.74, N at 2.04 Å", "the_host_cells_atoms_by_number_of_bonds_in_r2scan": {"N": {"2": 2, "3": 58, "4": 4}, "Si": {"4": 46, "5": 2}}, "structure_before_relaxing_made_from_the_r2scan_host": {"lattice_angstrom": [[10.363, -0.041, -0.136], [-0.044, 10.863, -0.003], [-0.137, -0.004, 10.615]], "positions_angstrom": {"N1": [3.04, 2.51, 8.43], "N2": [-0.09, 9.05, 1.24], "N3": [1.96, 9.87, 6.26], "N4": [-0.07, 11.38, 4.75], "N5": [0.28, 3.41, 8.57], "N6": [6.81, 1.57, 6.49], "N7": [0.49, 6.35, 8.91], "N8": [5.92, 7.85, 3.99], "N9": [4.31, 0.57, 6.84], "N10": [3.05, 3.86, 4.14], "N11": [4.93, 1.54, 4.39], "N12": [10.06, 4.34, 0.41], "N13": [9.51, 6.53, 1.94], "N14": [2.11, 1.58, 4.83], "N15": [7.26, 5.48, 0.38], "N16": [8.99, 7.84, 4.51], "N17": [4.69, 0.67, 9.92], "N18": [4.78, 9.0, 10.05], "N19": [0.64, 0.8, 7.42], "N20": [9.69, 5.72, 6.24], "N21": [2.15, 7.24, 5.91], "N22": [6.83, 2.34, 9.8], "N23": [4.6, 6.34, 0.4], "N24": [0.63, 3.12, 2.92], "N25": [9.13, 1.8, 0.97], "N26": [2.05, 4.66, 6.71], "N27": [8.69, 7.51, 9.84], "N28": [7.23, 5.23, 6.66], "N29": [8.1, 3.93, 2.38], "N30": [4.66, 8.51, 6.81], "N31": [4.69, 3.41, 6.43], "N32": [3.4, 6.92, 8.5], "N33": [0.88, 5.75, 4.14], "N34": [4.54, 5.79, 5.53], "N35": [4.69, 3.61, 0.44], "N36": [1.81, 2.39, 0.62], "N37": [10.05, 8.76, 7.19], "N38": [7.55, 8.2, 1.79], "N39": [2.55, 10.18, 0.77], "N40": [6.65, 3.65, 4.76], "N41": [8.69, -0.62, 2.88], "N42": [6.31, 1.79, 1.8], "N43": [3.6, 1.41, 2.37], "N44": [8.1, 1.71, 3.92], "N45": [7.56, 7.81, 6.54], "N46": [8.73, 0.95, 8.56], "N47": [0.87, 8.62, 3.64], "N48": [9.04, 2.95, 6.47], "N49": [3.75, 7.38, 2.89], "N50": [0.96, 0.48, 2.42], "N51": [7.62, 5.99, 4.08], "N52": [3.59, 9.48, 4.52], "N53": [2.67, 10.45, 8.66], "N54": [5.63, 10.14, 2.57], "N55": [8.56, 5.0, 8.76], "N56": [6.17, 7.05, 8.76], "N57": [2.23, 7.42, 0.35], "N58": [7.39, 10.55, 0.2], "N59": [5.56, 5.2, 2.7], "N60": [2.22, 4.71, 9.71], "N61": [8.18, 10.38, 5.86], "N62": [0.71, 9.08, 9.41], "N63": [2.53, 4.99, 1.76], "N64": [6.62, 9.94, 8.14], "Si65": [9.86, 1.98, 7.73], "Si66": [3.51, 10.14, 10.1], "Si67": [7.54, 6.21, 9.46], "Si68": [3.42, 2.16, 3.93], "Si69": [7.61, 0.29, 7.33], "Si70": [-0.07, 7.1, 3.56], "Si71": [3.61, 1.02, 8.36], "Si72": [1.25, 0.56, 5.87], "Si73": [4.93, 6.43, 3.76], "Si74": [6.28, 8.32, 7.52], "Si75": [5.98, 10.22, 9.72], "Si76": [1.0, 5.84, 5.91], "Si77": [5.22, 0.94, 2.8], "Si78": [3.81, 9.92, 6.21], "Si79": [7.52, 7.58, 3.44], "Si80": [2.05, 8.69, 4.9], "Si81": [8.7, 0.21, 4.36], "Si82": [7.75, 2.52, 5.39], "Si83": [1.98, 3.71, 8.28], "Si84": [2.07, 6.41, 9.5], "Si85": [8.74, 4.54, 7.14], "Si86": [10.15, 4.77, 9.37], "Si87": [2.92, 3.82, 0.46], "Si88": [9.01, 7.86, 0.9], "Si89": [2.27, 0.89, 1.43], "Si90": [0.0, 9.91, 2.71], "Si91": [6.99, 4.6, 3.44], "Si92": [5.61, 5.08, 0.93], "Si93": [0.8, 1.6, 3.7], "Si94": [5.21, 1.77, 6.05], "Si95": [1.71, 4.5, 3.22], "Si96": [7.26, 9.9, 1.81], "Si97": [1.07, 9.98, 7.97], "Si98": [0.2, 2.86, 1.2], "Si99": [5.88, 4.57, 6.0], "Si100": [3.42, 4.32, 5.73], "Si101": [7.94, 2.22, 2.23], "Si102": [5.66, 2.2, 0.15], "Si103": [3.22, 6.58, 1.46], "Si104": [8.75, 5.05, 1.27], "Si105": [8.83, 8.81, 6.04], "Si106": [4.71, 7.31, 9.63], "Si107": [1.38, 8.93, 0.37], "Si108": [10.0, 7.84, 8.69], "Si109": [8.15, 6.4, 5.68], "Si110": [8.03, 1.26, 10.16], "Si111": [4.7, 8.87, 3.36], "Ca112": [3.63, 7.11, 6.8]}}, "gap_in_hse06_ev": 4.19, "gap_in_r2scan_ev": 3.3, "levels": [{"charges": "0/−1", "above_valence_edge_in_hse06_ev": 0.87, "below_conduction_edge_in_hse06_ev": 3.32, "above_valence_edge_in_r2scan_ev": 0.1, "notes_on_hse06": ["Here a carrier lies mainly on the film's atoms beyond the defect's first neighbours at charge 0, in a trap that the film has anyway or that the defect made."]}, {"charges": "−1/−2", "above_valence_edge_in_hse06_ev": 0.72, "below_conduction_edge_in_hse06_ev": 3.47, "above_valence_edge_in_r2scan_ev": 0.44, "notes_on_hse06": ["Here the spin changes on the atoms beside the Ca, and hardly on the Ca itself."]}, {"charges": "0/−2", "above_valence_edge_in_hse06_ev": 0.79, "below_conduction_edge_in_hse06_ev": 3.39, "above_valence_edge_in_r2scan_ev": 0.27, "notes_on_hse06": ["Here a carrier lies mainly on the film's atoms beyond the defect's first neighbours at charge 0, in a trap that the film has anyway or that the defect made."]}], "vertical_levels": [{"from_charge": "−1", "to_charge": "−2", "above_valence_edge_in_hse06_ev": 1.65, "below_conduction_edge_in_hse06_ev": 2.53}], "states_in_hse06": [{"charge": "0", "unpaired_electrons": 2, "carriers": "some trapped elsewhere in the film", "lowest_of_the_charges_tried_at_fermi_levels": "below 0.79 eV", "formation_energy_in_r2scan_ev": 2.29, "bonds_of_the_added_Ca": "N at 2.13, N at 2.21, N at 2.31, N at 2.37, N at 2.65 Å", "atoms_with_most_spin": [{"atom": "N22", "spin": 0.8, "from_the_added_atom_angstrom": 6.3, "bonds": "Si at 1.71, Si at 1.73 Å"}, {"atom": "N21", "spin": 0.71, "from_the_added_atom_angstrom": 2.4, "bonds": "Si at 1.73, Si at 1.74, Ca at 2.37 Å"}, {"atom": "N33", "spin": 0.2, "from_the_added_atom_angstrom": 4.1, "bonds": "Si at 1.77, Si at 1.78, Si at 1.78 Å"}], "other_minima": [{"uncorrected_energy_over_this_in_hse06_ev": 0.16, "unpaired_electrons": 2}, {"uncorrected_energy_over_this_in_hse06_ev": 0.29, "unpaired_electrons": 2}], "unpaired_electrons_tried_in_either_method": [0, 2], "starts": {"HSE06": 4, "r²SCAN": 17}, "largest_force_ev_per_angstrom": 0.022, "relaxed_positions_of_atoms_that_moved_over_0.15_angstrom": {"N18": [4.85, 9.11, 10.2], "N21": [1.75, 7.29, 5.71], "N22": [6.94, 2.42, 9.99], "N30": [4.83, 8.73, 6.79], "N32": [3.2, 7.38, 8.93], "N34": [4.66, 5.57, 5.23], "N57": [2.0, 7.37, 0.63], "Si84": [2.0, 6.52, 9.68], "Si106": [4.64, 7.44, 9.75], "Ca112": [3.72, 6.83, 6.93]}}, {"charge": "−1", "unpaired_electrons": 1, "carriers": "on or beside the defect", "formation_energy_in_r2scan_ev": 2.39, "correction_included_in_hse06_ev": 0.15, "bonds_of_the_added_Ca": "N at 2.19, N at 2.20, N at 2.22, N at 2.29, N at 2.63 Å", "atoms_with_most_spin": [{"atom": "N32", "spin": 0.71, "from_the_added_atom_angstrom": 2.2, "bonds": "Si at 1.70, Si at 1.72, Ca at 2.19 Å"}], "other_minima": [{"uncorrected_energy_over_this_in_hse06_ev": -0.42, "unpaired_electrons": 1, "carriers": "some trapped elsewhere in the film"}, {"uncorrected_energy_over_this_in_hse06_ev": 0.11, "unpaired_electrons": 1}], "unpaired_electrons_tried_in_either_method": [1], "starts": {"HSE06": 3, "r²SCAN": 10}, "largest_force_ev_per_angstrom": 0.05, "relaxed_positions_of_atoms_that_moved_over_0.15_angstrom": {"N18": [4.82, 9.12, 10.18], "N21": [1.76, 7.31, 5.82], "N30": [4.78, 8.72, 6.88], "N32": [3.25, 7.22, 8.97], "N34": [4.67, 5.57, 5.23], "N57": [2.03, 7.36, 0.65], "N62": [0.84, 8.98, 9.42], "Si84": [1.93, 6.48, 9.75], "Si106": [4.73, 7.45, 9.82], "Ca112": [3.67, 6.83, 6.86]}}, {"charge": "−2", "unpaired_electrons": 0, "lowest_of_the_charges_tried_at_fermi_levels": "above 0.79 eV", "formation_energy_in_r2scan_ev": 2.83, "correction_included_in_hse06_ev": 0.7, "bonds_of_the_added_Ca": "N at 2.14, N at 2.22, N at 2.24, N at 2.34, N at 2.65 Å", "unpaired_electrons_tried_in_either_method": [0], "starts": {"HSE06": 2, "r²SCAN": 7}, "largest_force_ev_per_angstrom": 0.03, "relaxed_positions_of_atoms_that_moved_over_0.15_angstrom": {"N18": [4.86, 9.11, 10.19], "N21": [1.79, 7.3, 5.8], "N30": [4.83, 8.74, 6.81], "N32": [3.21, 7.36, 8.94], "N34": [4.68, 5.58, 5.23], "N57": [2.01, 7.36, 0.64], "Si84": [2.01, 6.52, 9.68], "Si106": [4.65, 7.44, 9.76], "Ca112": [3.68, 6.85, 6.91]}}]}